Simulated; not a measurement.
{"formula": "Ce6PuCoTl2", "space_group": "Fm-3m", "property": "plasma frequency and Fermi velocity", "method": {"name": "r²SCAN", "program": "The DFT code and BoltzTraP2 26.3.1", "known_error": "In our tests on 28 metals, its plasma frequencies missed the measured ones by 13% in the median and were mostly too high, most of all in the magnets Fe and FeSn, at 1.7 and 2.6 times the measured."}, "notes": ["BoltzTraP2 interpolated the bands from 1764 irreducible k-points. The sums over the Fermi surface are at 300 K, without spin–orbit coupling. The plasma frequency is Drude's, unscreened. All electrons are taken to have one mean free path λ, which isn't calculated. Correlations that make electrons heavier are left out.", "In reality an actinide's 5f bands are much changed by spin–orbit coupling and by correlation, which are left out, so these figures are only a rough guide wherever those bands reach the Fermi level.", "These are the figures of the magnetic order that is given, and can change much with that order.", "Where Ce's 4f states lie at the Fermi level, their correlation can make the real velocity and plasma frequency far lower.", "The remaining notes are on the crystal's structure and ground state.", "r²SCAN leaves the 4f electron of trivalent Ce at the Fermi level, which can make an insulator a metal. A partly filled 4f shell has several states in r²SCAN, and a calculation can end in one that is up to 0.1 eV per atom above the lowest. r²SCAN puts the magnetic metals Cr, Fe and Co too low in energy beside many of their compounds, so one that has been made can seem unstable, most of all where that element is among its competing phases.", "DFT can miss strong correlation in the 5f bands of plutonium, so the real states at the Fermi level may be quite different."], "caution": "The crystal's structure or ground state is in some doubt; see the notes after the results.", "values": {"plasma_frequency_eV": 2.5, "rms_fermi_velocity_1e5_m_per_s": 2.33, "resistivity_times_mean_free_path_1e-16_ohm_m2": 19.6}, "structure": {"cell": {"a": 10.194}, "sites": [["Ce", "24e", 0.2404, 0, 0], ["Pu", "4a", 0, 0, 0], ["Co", "4b", 0.5, 0.5, 0.5], ["Tl", "8c", 0.25, 0.25, 0.25]], "relaxed_in": "r²SCAN", "starting_structure": "a calculated one from the Alexandria database"}, "ground_state": {"method": "r²SCAN", "program": "dft", "energy_above_hull_meV_per_atom": 13, "magnetic_order": "antiferromagnetic", "kind_of_order_is_decided_in_this_method": false}, "notes_on_the_results": {"notes": ["On their own k-mesh, these sums have 1.16 states per eV and atom at the Fermi level.", "The remaining notes are on the crystal's structure and ground state.", "The magnetic order is undecided, since the lowest states are too close to rank with confidence. DFT often gives a metal weak moments that the real one lacks, so this one's may not be real."]}, "run_times": {"this_property": ["r²SCAN single point with band energies, 16 runs (20 atoms, 216 k-points, spin-polarised): from 5.5 min (bands at 120 k-points) to 16 min (bands at 343 k-points) on 16 vCPUs (Intel Xeon), summing to 3.0 h.", "BoltzTraP2, band interpolation and Boltzmann transport, 6 runs (20 atoms, 40 bands): from 6 s (24 irreducible k-points) to 40 s (1,764 irreducible k-points) on 4 vCPUs (AMD EPYC), summing to 84 s.", "Together these used 48 vCPU-hours."]}}